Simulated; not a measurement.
{"formula": "LiH2C5O4", "space_group": "P-1", "property": "relaxed structure and formation energy", "method": {"name": "r²SCAN", "program": "dft", "known_error": "On oxides and halides in our tests, it missed measured formation enthalpies by 0.07 eV per atom and volumes by 1% on average. Its competing phases and elements may have used any of our builds. Put on one zero, their energies agreed within 0.13 meV per atom in nine of ten, but about one magnetic run in fifty ended in another state."}, "notes": ["A learned potential took the relaxation's first steps, and DFT finished it. No distortion of lower symmetry was looked for, except any that an order of spins or orbitals brings, so the crystal may be unstable against one.", "The hull is built from a list of measured and predicted phases of these elements, in the same method. Most of those were relaxed by a learned potential and then loosely by DFT, which in a few left the potential's cell as it was.", "An organic compound can lie far above the hull and still keep, since its bonds change only over high barriers.", "A label such as H1 counts that element's sites, in the structure's order.", "The formation energy is relative to bcc Li, H₂ molecules, graphite and O₂ molecules.", "Our list of phases has no other structure of this formula, so none was compared.", "The gap in r²SCAN is typically 20 to 30% too narrow, by our tests."], "structure": {"cell": {"a": 5.067, "b": 7.146, "c": 7.271, "alpha": 83.01, "beta": 75.9, "gamma": 81.79}, "sites": [["Li", "2i", 0.2494, 0.0308, 0.387], ["H", "2i", 0.1775, 0.1654, 0.0439], ["H", "2i", 0.3523, 0.4382, 0.3339], ["C", "2i", 0.0985, 0.3135, 0.0262], ["C", "2i", 0.1472, 0.6208, 0.8538], ["C", "2i", 0.2501, 0.4278, 0.8815], ["C", "2i", 0.2762, 0.7684, 0.7056], ["C", "2i", 0.4934, 0.6768, 0.2317], ["O", "2i", 0.1217, 0.8976, 0.6405], ["O", "2i", 0.2997, 0.5827, 0.3378], ["O", "2i", 0.4643, 0.2412, 0.3427], ["O", "2i", 0.467, 0.8507, 0.2205]], "relaxed_in": "r²SCAN", "before_relaxation": {"source": "a measured one from the Crystallography Open Database", "space_group": "P-1", "cell": {"a": 5.042, "b": 7.147, "c": 7.203, "alpha": 83.24, "beta": 76.59, "gamma": 81.73}, "sites": [["Li", "2i", 0.2486, 0.032, 0.3862], ["H", "2i", 0.162, 0.182, 0.038], ["H", "2i", 0.351, 0.445, 0.33], ["C", "2i", 0.097, 0.3122, 0.0249], ["C", "2i", 0.1492, 0.6208, 0.8551], ["C", "2i", 0.2506, 0.427, 0.882], ["C", "2i", 0.2801, 0.7686, 0.707], ["C", "2i", 0.4901, 0.6785, 0.2302], ["O", "2i", 0.1255, 0.899, 0.6418], ["O", "2i", 0.2953, 0.5858, 0.3356], ["O", "2i", 0.4598, 0.2432, 0.3413], ["O", "2i", 0.4639, 0.8522, 0.2167]]}}, "values": {"formation_energy_eV_per_atom": -0.895, "energy_above_hull_meV_per_atom": 135, "cohesive_energy_eV_per_atom": 5.54, "band_gap_eV": 3.33, "gap_is_direct": false, "least_direct_gap_eV": 3.39, "density_g_per_cm3": 1.76, "volume_Å3_per_atom": 10.49, "magnetic_order": "none", "dimensions_of_bonding": 3, "is_polar": false, "nearest_neighbours_Å": {"H–O": 1.03, "H–C": 1.08, "C–O": 1.23, "C–C": 1.39, "Li–O": 1.91}, "neighbours": {"Li": "4 O (1 at 1.91, 2 at 1.93 and 1 at 1.97 Å) [LiO₄ tetrahedron, angles 92 to 124°]", "H1": "1 C at 1.08 Å", "H2": "1 O at 1.03 Å, facing 1 O at 1.44 Å (O–H···O 170°)", "C1": "1 H at 1.08 Å and 2 C at 1.39 Å (C–C–C 124°)", "C2 and C3": "3 C at 1.39 to 1.51 Å", "C4 and C5": "2 O at 1.23 to 1.31 Å (120 to 123° apart) and 1 C at 1.51 Å", "O1": "1 C at 1.25 Å and 2 Li at 1.93 and 1.97 Å", "O2": "1 H at 1.03 Å and 1 C at 1.31 Å", "O3 and O4": "1 C at 1.23 to 1.27 Å and 1 Li at 1.91 to 1.93 Å"}, "shortest_distances_of_other_pairs_Å": {"Li–Li": 2.72}, "lowest_mixture_of_other_formulas": [{"formula": "LiHCO3", "space_group": "P-1", "share_of_atoms": 0.5, "formation_energy_eV_per_atom": -1.627, "structure_is_by_analogy": true}, {"formula": "C", "share_of_atoms": 0.312}, {"formula": "H2O", "space_group": "Cmc2_1", "share_of_atoms": 0.125, "formation_energy_eV_per_atom": -1.045, "structure_is_from": "the Materials Project"}, {"formula": "CO2", "space_group": "Pa-3", "share_of_atoms": 0.062, "formation_energy_eV_per_atom": -1.365, "structure_is_from": "the Materials Project"}], "energy_above_that_mixture_meV_per_atom": 135}, "measured": ["Measured at 150 K: a = 5.042 Å, b = 7.147 Å, c = 7.203 Å, α = 83.24°, β = 76.59° and γ = 81.73° (Aliev et al., Crystal Growth & Design, 2014; COD 4511738). The relaxed volume is 1.1% larger. In the measured cell, the relaxed fractional coordinates put every atom but H within 0.04 Å of its measured place, and every H within 0.14 Å. A measured place of H is often rough, above all where it was found with X-rays, which hardly see H and put it too near the atom that it is bonded to.", "Measured: volume 10.37 Å³/atom (150 K, diffraction)."], "notes_on_the_results": {"notes": ["Through its 4 O, Li shares an edge with 1 Li. That count leaves out C.", "No moments survive from a start with parallel spins.", "The band gap is indirect, from the zone-boundary point k = (0.5, 0, 0.5) to the zone-boundary point k = (0.5, 0, 0). The least direct gap lies at the zone-boundary point k = (0.5, 0, 0.5). Here k is in the reciprocal axes of the conventional cell."]}, "run_times": {"relaxation_and_ground_state": ["The learned potential PET-MAD, first guess at the structure, which DFT may not use (24 atoms): 16 s on 4 vCPUs (AMD EPYC).", "r²SCAN single point, 2 runs (24 atoms): 6 s (40 k-points, spin-polarised) and 11 s (168 k-points) on 16 vCPUs (AMD EPYC).", "r²SCAN relaxation (24 atoms, 40 k-points, 9 steps): 12 s on 16 vCPUs (AMD EPYC).", "r²SCAN single point with band energies, 3 runs (24 atoms, 40 k-points): from 8 s (bands at 59 k-points) to 11 s (bands at 155 k-points) on 16 vCPUs (AMD EPYC), summing to 29 s.", "Together these used 17 vCPU-minutes."]}}